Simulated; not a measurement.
{"material": "amorphous Al₀.₇Zr₀.₃O₁.₄₁N₀.₁₆ on GaN", "family": "amorphous insulators on GaN and silicon carbide", "design": {"channel": "GaN", "host": "Al", "guest": "Zr", "share": 0.3, "nitrogen": 0.1}, "what": "band alignment of amorphous Al₀.₇Zr₀.₃O₁.₄₁N₀.₁₆ on GaN(0001)", "method": "The line-up is the mean of 10 stacks in r²SCAN, and the insulator's edges are the median of 6 vibrating cells in dielectric-dependent PBE0. All were quenched with the learned potential PET-MAD. The channel's edges are HSE06's, with spin–orbit coupling. The code is our DFT code, but for the channel's lattice and spin–orbit shift and the permittivity, which are VASP's. The interfaces are abrupt, with no interlayer. A stack has a gap if r²SCAN gives it over 0.3 eV at its one k-point. The others are averaged in, and the barriers are unsound if they are the majority. The optical permittivity is from r²SCAN in VASP.", "check_against_measurements": {"summary": "Barriers for holes were compared with 18 photoemission values from three groups, mostly of simple oxides on GaN. A change of insulator within one group's values was 0.63 eV off, against 1.03 eV for predicting no change, but among the metal oxides alone it was hardly better than predicting no change. Barriers for electrons failed the same check (1.6 eV off, no better than no change), and oxynitrides, the interface's own dipole and the other properties are unchecked.", "properties": {"barrier for holes": {"bar": "missed, with an error in a change of 0.63 eV, where 0.5 was allowed and predicting no change gives 1.03", "least_change_taken_as_resolved": "0.65 eV"}}, "failed": {"barrier for electrons": "an error in a change of 1.63 eV, against a bar of 0.50 and 1.60 for predicting no change"}}, "known_limit": "Against 12 measured cases on GaN and SiC, ten of this method's conduction edges were within about 0.8 eV, as often high as low. MgO's was about 3 eV too low, and that of an oxide of Al and Ti 1.5 eV too high. So a change in the barrier for electrons between insulators was no better than predicting none.", "caveats": ["By our own rule, a cell is partly crystallised if its cations' strongest Bragg peak is over half a perfect crystal's. Glassy ones have 0.15 to 0.4 of it, and some lie between.", "The hybrid's gaps of these glasses can miss those of real films by about 2 eV either way. Silica's is 9.9 eV against a measured 8.9 (Afanas'ev and Stesmans, 2000), and MgO's barriers on GaN are 2.3 eV for holes and 0.1 for electrons, against a measured 1.2 and 2.8 (Supardan and colleagues, 2019)."], "against_photoemission": "This very pair wasn't compared. In the check's Al₂O₃ on GaN, the insulator's conduction edge over the channel's valence edge is 0.13 eV above the median of 3 series of measurements (whose values span 0.8 eV), and the barrier for holes is within 0.1 eV of the median of 2 series of measurements (whose values span 0.8 eV). Nitrogen moves the valence edge, and this design may miss by another amount.", "percent_of_stacks_with_a_gap": 90.0, "channel_gap_ev": 3.154, "values": {"electron_barrier_ev": 2.114, "hole_barrier_ev": 0.748, "insulator_gap_ev": 6.016, "density_g_cm3": 3.727, "optical_permittivity": 3.406}, "standard_errors_of_sampling": {"electron_barrier_ev": 0.098, "hole_barrier_ev": 0.093, "insulator_gap_ev": 0.08, "density_g_cm3": 0.062, "optical_permittivity": 0.055}, "partly_crystallised_but_counted_with_the_rest": {"stacks": "0 of 10", "cells_of_the_glass": "0 of 6"}, "definitions": "The barrier for holes is the channel's valence edge less the insulator's, and that for electrons is the insulator's conduction edge less the channel's. By our own rule, the glass's valence edge passes over one filled level for every 20 anions, which in oxides usually puts it 0.2 to 0.7 eV under the highest, and with nitrogen can put it further. Its conduction edge passes over up to as many empty levels that are spread over fewer than ten atoms.", "run_times": ["r²SCAN and HSE06 on the channel's crystal in our DFT code (4 atoms): 11 s on 16 vCPUs (Intel Xeon).", "melt, quench and vibrations of the glass with PET-MAD, 6 runs (113 atoms): 2,261 to 6,283 s each on 4 vCPUs (AMD EPYC).", "r²SCAN relaxation of the glass in our DFT code, 6 runs (113 atoms): 131 to 214 s each on 16 vCPUs (AMD EPYC, Intel Xeon).", "levels of the glass in our DFT code, once with HSE06 and twice with dielectric-dependent PBE0, 6 runs (113 atoms): 205 to 274 s each on 16 vCPUs (Intel Xeon).", "melt and quench of the insulator on the channel with PET-MAD, 10 runs (295 atoms): 807 to 1,757 s each on 16 vCPUs (AMD EPYC, Intel Xeon).", "r²SCAN relaxation of the stack in our DFT code, 10 runs (385 atoms): 275 to 1,203 s each on 16 vCPUs (AMD EPYC, Intel Xeon)."]}